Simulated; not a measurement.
{"formula": "LaFeSi", "space_group": "P4/nmm", "property": "magnetic ordering temperature, exchange couplings and magnons", "method": {"name": "r²SCAN linear response, with a classical Monte Carlo", "program": "The DFT code and UppASD 6.0.2"}, "notes": ["These values belong to the calculated collinear order, which may well not be the real one, and another order would have others.", "The spins are turned slightly, with all the electrons free to relax, and the energy is mapped on E = −Σ J e·e over pairs of unit vectors, so a positive J favours parallel spins.", "The Curie–Weiss temperature is much rougher than an ordering temperature, and can have the wrong sign where couplings compete.", "A coupling's neighbours are the number of such pairs that an atom of its first site has, on average.", "The remaining notes are on the crystal's structure and ground state.", "r²SCAN puts the magnetic metals Cr, Fe and Co too low in energy beside many of their compounds, so one that has been made can seem unstable, most of all where that element is among its competing phases.", "r²SCAN can give a metal moments that are too large, or that the real one lacks, and can choose the wrong order."], "caution": "Some of these results are doubtful; see the notes after them.", "structure": {"origin_choice": 2, "cell": {"a": 4.193, "c": 7.052}, "sites": [["La", "2c", 0.25, 0.25, 0.3192], ["Fe", "2a", 0.75, 0.25, 0], ["Si", "2c", 0.25, 0.25, 0.8273]], "relaxed_in": "r²SCAN", "starting_structure": "a calculated one from the Materials Project"}, "values": {"neel_temperature_K": 393, "mean_field_temperature_K": 542, "curie_weiss_temperature_K": -176, "model_keeps_the_order": true, "magnon_bandwidth_meV": 480, "fastest_magnon_speed_km_per_s": 100, "slowest_magnon_speed_km_per_s": 35, "mean_spins_with_what_they_induce_μB": {"Fe": 1.78}, "chief_couplings": [{"pair": "Fe–Fe", "distance_Å": 2.96, "neighbours": 2, "spins": "parallel", "J_meV": 48.9}, {"pair": "Fe–Fe", "distance_Å": 2.96, "neighbours": 2, "spins": "opposed", "J_meV": -36.4}, {"pair": "Fe–Fe", "distance_Å": 4.19, "neighbours": 4, "spins": "opposed", "J_meV": -27.1}, {"pair": "Fe–Fe", "distance_Å": 5.93, "neighbours": 2, "spins": "parallel", "J_meV": 6.9}, {"pair": "Fe–Fe", "distance_Å": 5.93, "neighbours": 2, "spins": "parallel", "J_meV": -4.0}, {"pair": "Fe–Fe", "distance_Å": 6.63, "neighbours": 8, "spins": "half opposed", "J_meV": -2.3}, {"pair": "Fe–Fe", "distance_Å": 7.65, "neighbours": 4, "spins": "opposed", "J_meV": 1.9}, {"pair": "Fe–Fe", "distance_Å": 7.65, "neighbours": 4, "spins": "parallel", "J_meV": -0.2}, {"pair": "Fe–Fe", "distance_Å": 9.21, "neighbours": 4, "spins": "parallel", "J_meV": 3.6}, {"pair": "Fe–Fe", "distance_Å": 9.21, "neighbours": 4, "spins": "parallel", "J_meV": 2.6}]}, "measured": ["Measurements find no magnetic order, by magnetisation and susceptibility measurements, on a polycrystal (a Pauli paramagnet; Nikitin et al., Physics of the Solid State, 1997)."], "ground_state": {"method": "r²SCAN", "program": "dft", "energy_above_hull_meV_per_atom": 62, "magnetic_order": "antiferromagnetic"}, "notes_on_the_results": {"notes": ["In this calculation it is a metal.", "All of one atom's couplings add up to: Fe +295 meV. In such a sum each counts as positive where it favours this order. The model fades them out between 12 and 24 Å, and each sum is of the faded ones, though the chief couplings are given whole. Pairs that the crystal's symmetry relates have different couplings in this order, which no Heisenberg model on a rigid lattice would give. One cause may be that the order strains the cell, so that the pairs' lengths differ from those listed by up to 0.05 Å. The couplings are therefore averaged for all but the magnons, and then add up to: Fe +140 meV. In the model, parallel spins lie 93 meV per spin above this order, with the structure held.", "In the model this order is stable against every small turn, so no spiral, canting or other order lies lower.", "The magnons are from linear spin-wave theory without anisotropy. The higher magnons would be broadened by the electrons' spin flips.", "The response is on a k-mesh of 432 points, with a smearing of 0.1 eV.", "A metal's distant couplings converge slowly. In our test on 142 metals of up to 16 atoms, by the force theorem, a k-mesh 1.5 times as fine, with the couplings faded out by 36 Å, changed the mean-field temperature by a median 1%. It changed those stiffnesses and magnon speeds that we would give as values by a median 3%, and one in ten by over 14%, and it reversed the order's stability against small turns in 9 of the metals.", "The remaining notes are on the crystal's structure and ground state.", "In its magnetic order, a distortion strains the crystal by up to 0.8%, which is averaged out in the structure that is given."]}, "run_times": {"this_property": ["r²SCAN single point (12 atoms, 72 k-points, spin-polarised, light settings): 14 s on 4 vCPUs (AMD EPYC).", "r²SCAN single point with exchange couplings (12 atoms, 432 k-points, spin-polarised): 11 min on 16 vCPUs (Intel Xeon).", "UppASD, classical Heisenberg Monte Carlo temperature scan with the model's ground state and spin waves (4 spins and 1,884 couplings per cell, supercells of some thousands of spins): 6.9 min on 2 vCPUs (AMD EPYC).", "Together these used 3.2 vCPU-hours."]}}